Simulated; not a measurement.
{"formula": "Na3ZnH5", "space_group": "I4/mcm", "property": "Bader charges", "method": {"name": "r²SCAN, with Bader's analysis of the density", "program": "our DFT code", "known_error": "In our tests on over 100 crystals, our DFT code's and VASP's mean charges of an element differed by 0.01 e in the median, and by about 0.3 e at most, in perchlorates, where our DFT code's match a calculation with all the electrons."}, "notes": ["Sites are numbered by element in the order of the structure's list, and are given only where an element's atoms differ by 0.05 e or more.", "A Bader charge is not an oxidation state: in a salt it's usually smaller, and in an alloy it also counts how the atoms share the space.", "Our own script averages the atoms' charges, and gives any maximum of the density on a bond between two like atoms of a non-metal or metalloid to those atoms.", "The remaining notes are on the crystal's structure and ground state.", "The gap in r²SCAN is typically 20 to 30% too narrow, by our tests."], "structure": {"cell": {"a": 6.613, "c": 10.088}, "sites": [["Na", "4a", 0, 0, 0.25], ["Na", "8h", 0.1811, 0.6811, 0], ["Zn", "4b", 0, 0.5, 0.25], ["H", "4c", 0, 0, 0], ["H", "16l", 0.1375, 0.6375, 0.3473]], "relaxed_in": "r²SCAN", "starting_structure": "a calculated one from the Alexandria database"}, "values": {"mean_charges_e": {"Na": 0.86, "Zn": 0.54, "H": -0.62}, "charges_of_unlike_sites_e": {"H1": -0.82, "H2": -0.57}, "mean_basin_volumes_Å3": {"Na": 9.6, "Zn": 16.7, "H": 12.9}}, "ground_state": {"method": "r²SCAN", "program": "our DFT code", "energy_above_hull_meV_per_atom": 8, "magnetic_order": "none"}, "run_times": {"this_property": ["Our DFT code, r²SCAN single point with Bader charges (18 atoms, 200 k-points): 6 s on 4 vCPUs (AMD EPYC)."]}}